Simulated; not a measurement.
{"formula": "YMn6Si6", "space_group": "P6/mmm", "property": "magnetic moments under pressure", "method": {"name": "r²SCAN, from cells of slightly less and more volume with the shape and atoms relaxed, at 0 K", "program": "dft", "known_error": "In our tests of r²SCAN on three strongly magnetic metals, the net moment's fall with pressure was within 12% of the measured one in two of them, but three times too small in YFe₂, and in 29 crystals whose d ln m/d ln V was 1 or more, another meta-GGA found no magnetic order in half, and typically differed by a factor of two in the rest."}, "notes": ["r²SCAN can give V, Cr or Mn moments that are too large, or that the real metal lacks, and may then make it far too soft. In one test, on ten metals in which a third or more of the atoms were of those elements and had at least 1 μB, three bulk moduli were 24 to 43% below the measured ones, and the rest within 18%.", "The remaining notes are on the crystal's structure and ground state.", "r²SCAN can give a metal moments that are too large, or that the real one lacks, and can choose the wrong order."], "structure": {"cell": {"a": 5.053, "c": 7.89}, "sites": [["Y", "1a", 0, 0, 0], ["Mn", "6i", 0.5, 0, 0.2521], ["Si", "2c", "1/3", "2/3", 0], ["Si", "2d", "1/3", "2/3", 0.5], ["Si", "2e", 0, 0, 0.3497]], "relaxed_in": "r²SCAN", "starting_structure": "a guess, made by putting other elements into another crystal's structure, and relaxing or resizing it with learned potentials"}, "values": {"log_moment_slope_with_log_volume": 1.06, "hydrostatic_bulk_modulus_GPa": 155}, "ground_state": {"method": "r²SCAN", "program": "dft", "energy_above_hull_meV_per_atom": 45, "magnetic_order": "antiferromagnetic"}, "notes_on_the_results": {"notes": ["With 2% less and more volume (steps of 0.02 in ln V), and the shape and atoms relaxed, in the same magnetic order, the pressure changes by +3.26 and −2.96 GPa, which is a bulk modulus of 155 GPa. Each 1% of volume changes a by 0.36% and c by 0.28%.", "The integral of the spin density's size, which is 1.20 μB per atom, changes by −2.11% when squeezed and by +2.14% when stretched, so d ln m/d ln V is 1.06."]}, "run_times": {"this_property": ["r²SCAN relaxation in a fixed cell, 5 runs (26 atoms, 400 k-points, spin-polarised): from 54 s (2 steps) to 1.8 min (4 steps) on 16 vCPUs, summing to 6.5 min."]}}